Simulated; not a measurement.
{"formula": "ZnIn2O4", "space_group": "Fd-3m", "property": "point defect", "of": {"defect": "F on O's site"}, "method": {"name": "r²SCAN supercell at one k-point, searched from several starting structures in PBEsol, corrected for its size, and set against HSE06's band edges", "program": "VASP 6.6.1, with our DFT code for the band edges and the permittivity, and pydefect 0.10.1 for the correction"}, "notes": ["Charges from +1 to −1 were calculated, in a supercell of 84 atoms whose images lie 10.9 Å apart. There, at one mean-value k-point, away from Γ, VASP relaxed ten defect structures with PBEsol, and then, with r²SCAN, the best at each charge that the defect held. A relaxation stops, often at its first step in the second functional, once it is predicted to gain under 4 meV more in the first or 8 meV in the second, and that gain is counted. One that runs out of steps may have up to 50 meV left. The size correction (after Kumagai and Oba) uses a static permittivity of 10.5.", "The remaining notes are on the crystal's structure and ground state.", "The gap of an oxide of Zn, Cd, In or tetravalent Sn in r²SCAN is often half the real one."], "caution": "Some of these results are doubtful; see the notes after them.", "values": {"host_band_gap_eV": 2.95, "stable_charges": [1, 0], "transition_levels": [{"charges": "+1/0", "above_valence_band_eV": 2.92, "below_conduction_band_eV": 0.03, "kind": "shallow donor"}], "formation_energy_with_fermi_level_at_valence_band_top_eV": {"+1": -2.78, "0": 0.14}, "formation_energy_with_fermi_level_in_mid_gap_eV": -1.31, "growth_for_these_energies": {"favours_the_defect": "most", "chemical_potentials_from_elements_at_0_K_eV": {"F": -3.82, "O": -3.07}, "in_equilibrium_with": ["the phases into which the crystal would decompose, in its place", "solid In₂O₃ from the Materials Project", "solid InO from Alexandria", "solid InOF from the Materials Project"]}}, "structure": {"origin_choice": 2, "cell": {"a": 8.925}, "sites": [["Zn", "8a", 0.125, 0.125, 0.125], ["In", "16d", 0.5, 0.5, 0.5], ["O", "32e", 0.256, 0.256, 0.256]], "relaxed_in": "r²SCAN", "starting_structure": "a calculated one from the Materials Project"}, "ground_state": {"method": "r²SCAN", "program": "our DFT code", "energy_above_hull_meV_per_atom": 33, "magnetic_order": "none"}, "notes_on_the_results": {"notes": ["Aligned by the mean electrostatic potential, HSE06's valence-band top lies 0.77 eV below r²SCAN's, and its conduction-band bottom 0.25 eV above r²SCAN's, whose gap is 1.93 eV with the supercell's settings. Unless it is said below, a deep level stays put while those edges move, so its depth changes by that edge's shift.", "The level (+1/0) is shallow: no deeper state of its electron was found by a search that began in PBEsol, and a hydrogen-like model with a calculated band mass of 0.22 free-electron masses binds it by roughly 0.027 eV.", "At a charge of +1, it has 3 In at 2.31 Å and 1 Zn at 2.33 Å, where O had 1 Zn at 2.02 Å and 3 In at 2.18 Å.", "These energies put the crystal 33 meV per atom above its competing phases of other formulas, so it is taken as level with them, which narrows the chemical potentials' range or fixes them.", "At a charge of −1 the extra electrons spread widely from each of the search's usual starting structures that settled in PBEsol, whose conduction band lies too low. So four distorted starting structures were relaxed again at a k-point where that band lies 1.06 eV higher. None gave a settled structure with those electrons localised in the gap. A DX centre isn't ruled out.", "F₂ and O₂ are taken as no richer than at 1000 K and 1 bar, and all else is at 0 K. With the Fermi level less than 2.78 eV above the valence-band top its energy is below zero, so it would form until it had pushed the Fermi level back.", "Only the nearest neighbours are listed, so longer bonds may be left out. HSE06 often makes so wide a gap too narrow, by a few tenths of an eV or, in the widest, by over 2 eV, so levels may lie further from one edge or both than is given, and one just inside the true gap may be missed. The edges' error also passes into the formation energies of charged states, and of those with a shallow or localised carrier.", "The remaining notes are on the crystal's structure and ground state.", "Learned potentials relaxed some other structures of this formula and put them higher, and DFT didn't calculate them, so one may still be lower."], "on_the_method": {"known_error": "Twenty donors' levels were 0.15 eV from measured ones on average, but the seven deeper than 0.1 eV were 0.4 off and the worst 1.4; formation energies were 0.5 eV off for Schottky and Frenkel pairs, nearly all in halides, and a like calculation of neutral oxygen vacancies was 0.8 eV off."}}, "run_times": {"this_property": ["Our DFT code, r²SCAN single point (14 atoms, 4×4×4 k-mesh): 4 s on 4 vCPUs (Intel Xeon 6975P-C).", "Our DFT code, HSE06 single point (14 atoms, 4×4×4 k-mesh): 18 s on 16 vCPUs (Intel Xeon).", "Our DFT code, r²SCAN single point with band energies (14 atoms, 5×5×5 k-mesh, bands at 4 k-points): 6 s on 4 vCPUs (Intel Xeon 6975P-C).", "Our DFT code, r²SCAN DFPT Γ-point phonons, permittivity and Born charges with their ground state (14 atoms, 5×5×5 k-mesh, further k-points of its own for the field's response): 2.7 min on 4 vCPUs (AMD EPYC).", "pydefect, finite-size charge corrections, 9 runs: 2 s each on 4 vCPUs (AMD EPYC), summing to 18 s.", "Its runs, timed or not, include those on the perfect crystal, and any on an element, but not those behind its hull of competing phases."]}}